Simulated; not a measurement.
{"material": "amorphous Sc₀.₆Zr₀.₄O₁.₇ on Si", "family": "amorphous insulators on silicon, germanium and other cubic channels", "design": {"channel": "Si", "host": "Sc", "guest": "Zr", "share": 0.4, "nitrogen": 0}, "what": "one periodic stack of amorphous Sc₀.₆Zr₀.₄O₁.₇ and Si(001), with two interfaces", "formula": "Sc26Zr17O89Si88", "method": "A stack is periodic, with two abrupt interfaces on Si(001), and has no native oxide, interlayer, hydrogen or fixed charge. The insulator has just enough extra anions to take the electrons of the faces' cut bonds. The insulator was melted and quenched between the faces by the learned potential PET-MAD, with every mass set to 25 u, under restraints that keep the channel whole, its back bonds free of anions, the anions apart and the film unpolarised. Then r²SCAN relaxed it for up to about eight steps at one k-point, with the channel's inner planes held, and lined up the two sides by the potentials at their atoms. The insulator's edges are medians over 6 cells of the glass alone, which PET-MAD quenched and r²SCAN relaxed. They are from PBE0 with 1/ε∞ of exact exchange, in one snapshot of PET-MAD's zero-point and 300 K vibrations. The channel's edges are HSE06's at r²SCAN's lattice, with the valence edge raised as spin–orbit coupling raises r²SCAN's. The code is our DFT code, but for the channel's lattice and spin–orbit shift and the glass's ε∞, which are VASP's.", "check_against_measurements": {"summary": "This method failed its check, against internal photoemission from one group on 12 channels and photoemission from seven groups on silicon. Between channels, a change in the insulator's conduction edge over the channel's valence edge was 0.68 eV off (root mean square), where 0.5 was allowed and predicting no change gives 0.70. A change of insulator was 0.69 eV off for electrons, against 0.64, and 0.87 for holes, against 0.92. Without silica, both were about twice as far off as predicting no change. Against internal photoemission, the conduction edges of insulators other than silica lay 0.5 eV too low on silicon, on average, and 0.5 eV too high on germanium. Barriers for holes were 0.7 eV too high on average, and Al₂O₃'s and HfO₂'s on silicon 0.9 to 2.3 eV too high. Nine of the alloy channels weren't compared, SiGe among them. The channel's gap, which the barrier for electrons subtracts, is unchecked, as are the density, the permittivity and the bonds.", "properties": {}}, "caveats": ["The potential feels no long-range field, and it sets where the ions near the interface end up, and so the interface's dipole. Melting eight pairs again in r²SCAN moved their mean barriers by up to 0.7 eV, and the standard errors leave that out.", "A stack has a gap if r²SCAN gives it over 0.3 eV at its one k-point. The others are averaged in, and the mean is unsound if they are the majority.", "By our own rule, a cell is partly crystallised if its cations' strongest Bragg peak is over half a perfect crystal's. Glassy ones have 0.15 to 0.4 of it, and some lie between.", "The hybrid's gaps of these glasses can miss those of real films by about 2 eV either way. Silica's is 9.9 eV against a measured 8.9 (Afanas'ev and Stesmans, 2000)."], "against_photoemission": "This very pair wasn't compared. In the check's Sc₂O₃ on Si, the insulator's conduction edge over the channel's valence edge is 0.33 eV below one group's measured value, and the barrier for holes is 0.51 eV above what follows from that group's gap of the insulator. This design may miss by another amount.", "this_stack": {"electron_barrier_ev": 1.214, "hole_barrier_ev": 3.304, "r2scan_gap_at_one_k_point_ev": 1.24}, "mean_of_all_stacks": {"electron_barrier_ev": 1.324, "hole_barrier_ev": 3.195, "percent_with_a_gap": 100.0}, "partly_crystallised": false, "strongest_bragg_peak_of_the_cations": 0.222, "mean_atom_of_the_channel_faces": {"bonds_to_insulator_anions": 2.0, "bonds_to_insulator_cations": 0.0, "bonds_along_the_face": 0.0, "share_with_under_four_bonds": 0.0}, "largest_force_left_ev_angstrom": 0.59, "quench_ps": 13.8, "structure_from_learned_potential": {"lattice_angstrom": [[10.88, 0.0, 0.0], [0.0, 10.88, 0.0], [0.0, 0.0, 30.697]], "sites_fractional": [["Si", 0.9793, 0.9719, 0.4473], ["Si", 0.2734, 0.2682, 0.4421], ["Si", 0.974, 0.4716, 0.4409], ["Si", 0.2768, 0.7639, 0.4463], ["Si", 0.4836, 0.9756, 0.448], ["Si", 0.7716, 0.2604, 0.4426], ["Si", 0.4807, 0.4757, 0.4387], ["Si", 0.7697, 0.761, 0.4454], ["Si", 0.1253, 0.3709, 0.3988], ["Si", 0.378, 0.1185, 0.4012], ["Si", 0.1273, 0.8701, 0.403], ["Si", 0.3762, 0.6253, 0.3981], ["Si", 0.6265, 0.3664, 0.3983], ["Si", 0.8787, 0.1161, 0.4002], ["Si", 0.6255, 0.8711, 0.4023], ["Si", 0.873, 0.6214, 0.3989], ["Si", 1.0, 0.2452, 0.355], ["Si", 0.2475, 0.9977, 0.3564], ["Si", 0.0021, 0.7487, 0.3559], ["Si", 0.2471, 0.5012, 0.3547], ["Si", 0.4996, 0.244, 0.3547], ["Si", 0.7477, 0.9984, 0.3559], ["Si", 0.5021, 0.7502, 0.355], ["Si", 0.7464, 0.4987, 0.3545], ["Si", 0.125, 0.125, 0.3101], ["Si", 0.375, 0.375, 0.3101], ["Si", 0.125, 0.625, 0.3101], ["Si", 0.375, 0.875, 0.3101], ["Si", 0.625, 0.125, 0.3101], ["Si", 0.875, 0.375, 0.3101], ["Si", 0.625, 0.625, 0.3101], ["Si", 0.875, 0.875, 0.3101], ["Si", 0.0, 0.0, 0.2658], ["Si", 0.25, 0.25, 0.2658], ["Si", 0.0, 0.5, 0.2658], ["Si", 0.25, 0.75, 0.2658], ["Si", 0.5, 0.0, 0.2658], ["Si", 0.75, 0.25, 0.2658], ["Si", 0.5, 0.5, 0.2658], ["Si", 0.75, 0.75, 0.2658], ["Si", 0.125, 0.375, 0.2215], ["Si", 0.375, 0.125, 0.2215], ["Si", 0.125, 0.875, 0.2215], ["Si", 0.375, 0.625, 0.2215], ["Si", 0.625, 0.375, 0.2215], ["Si", 0.875, 0.125, 0.2215], ["Si", 0.625, 0.875, 0.2215], ["Si", 0.875, 0.625, 0.2215], ["Si", 0.0, 0.25, 0.1772], ["Si", 0.25, 0.0, 0.1772], ["Si", 0.0, 0.75, 0.1772], ["Si", 0.25, 0.5, 0.1772], ["Si", 0.5, 0.25, 0.1772], ["Si", 0.75, 0.0, 0.1772], ["Si", 0.5, 0.75, 0.1772], ["Si", 0.75, 0.5, 0.1772], ["Si", 0.125, 0.125, 0.1329], ["Si", 0.375, 0.375, 0.1329], ["Si", 0.125, 0.625, 0.1329], ["Si", 0.375, 0.875, 0.1329], ["Si", 0.625, 0.125, 0.1329], ["Si", 0.875, 0.375, 0.1329], ["Si", 0.625, 0.625, 0.1329], ["Si", 0.875, 0.875, 0.1329], ["Si", 0.0068, 0.9909, 0.0877], ["Si", 0.2524, 0.2474, 0.0876], ["Si", 0.9966, 0.5008, 0.0869], ["Si", 0.2551, 0.7525, 0.0882], ["Si", 0.4952, 0.0072, 0.0858], ["Si", 0.7501, 0.2509, 0.0866], ["Si", 0.5033, 0.5018, 0.0894], ["Si", 0.7557, 0.7529, 0.0852], ["Si", 0.1226, 0.3702, 0.0451], ["Si", 0.378, 0.1389, 0.0362], ["Si", 0.1415, 0.8753, 0.0393], ["Si", 0.389, 0.6347, 0.0452], ["Si", 0.6273, 0.3873, 0.0417], ["Si", 0.8812, 0.1184, 0.0461], ["Si", 0.6273, 0.8867, 0.0433], ["Si", 0.89, 0.6311, 0.0369], ["Si", 0.0153, 0.2256, 0.0002], ["Si", 0.2333, 0.0305, 0.9912], ["Si", 0.068, 0.7115, 0.9937], ["Si", 0.2592, 0.5, 0.0092], ["Si", 0.4716, 0.3099, 0.9939], ["Si", 0.7536, 0.0097, 0.9975], ["Si", 0.5286, 0.7457, 0.9971], ["Si", 0.7318, 0.5336, 0.9956], ["O", 0.02, 0.5279, 0.4864], ["O", 0.7025, 0.3631, 0.7108], ["Zr", 0.3196, 0.5472, 0.6117], ["Sc", 0.5852, 0.6113, 0.5351], ["O", 0.6063, 0.6344, 0.6563], ["O", 0.7263, 0.2003, 0.488], ["O", 0.2055, 0.682, 0.5885], ["O", 0.3981, 0.6214, 0.7737], ["Zr", 0.7611, 0.274, 0.9348], ["O", 0.6342, 0.5873, 0.7391], ["O", 0.484, 0.3772, 0.7514], ["O", 0.9842, 0.8525, 0.777], ["Sc", 0.7212, 0.8129, 0.8327], ["O", 0.0512, 0.7695, 0.9453], ["Zr", 0.8568, 0.9443, 0.6391], ["O", 0.0296, 0.0218, 0.4928], ["O", 0.7675, 0.1301, 0.7207], ["O", 0.1656, 0.597, 0.9837], ["O", 0.5143, 0.3439, 0.6461], ["O", 0.812, 0.992, 0.8209], ["O", 0.3542, 0.8993, 0.8634], ["O", 0.4904, 0.0889, 0.7759], ["O", 0.3799, 0.8698, 0.466], ["O", 0.1995, 0.3983, 0.6353], ["O", 0.6845, 0.8832, 0.6565], ["Zr", 0.346, 0.0705, 0.818], ["O", 0.0157, 0.2427, 0.8284], ["Sc", 0.4208, 0.9105, 0.5409], ["O", 0.9178, 0.4766, 0.8615], ["O", 0.516, 0.1229, 0.6918], ["O", 0.7767, 0.3644, 0.6273], ["Sc", 0.6723, 0.0905, 0.8474], ["O", 0.2979, 0.0824, 0.6563], ["O", 0.482, 0.8115, 0.9532], ["O", 0.7188, 0.5396, 0.5699], ["O", 0.3504, 0.544, 0.6821], ["O", 0.8718, 0.8667, 0.4621], ["O", 0.6299, 0.6394, 0.9828], ["Sc", 0.5401, 0.7936, 0.6251], ["Sc", 0.2873, 0.7334, 0.8139], ["O", 0.9873, 0.5674, 0.5878], ["Sc", 0.1491, 0.941, 0.764], ["O", 0.2015, 0.5444, 0.8227], ["O", 0.057, 0.2538, 0.6887], ["Sc", 0.1754, 0.9021, 0.8904], ["O", 0.8366, 0.658, 0.7013], ["O", 0.8513, 0.7228, 0.8709], ["O", 0.6253, 0.9246, 0.8726], ["Zr", 0.4661, 0.1569, 0.6282], ["O", 0.1393, 0.7552, 0.8542], ["Sc", 0.5326, 0.475, 0.6937], ["O", 0.9613, 0.5928, 0.7727], ["O", 0.627, 0.6564, 0.8454], ["Sc", 0.6193, 0.3827, 0.5949], ["O", 0.243, 0.1039, 0.751], ["Sc", 0.5672, 0.545, 0.7993], ["O", 0.4731, 0.5181, 0.5794], ["O", 0.9288, 0.2752, 0.9606], ["Zr", 0.1118, 0.4524, 0.6878], ["Sc", 0.0814, 0.9941, 0.5536], ["O", 0.228, 0.2167, 0.4882], ["O", 0.2293, 0.4688, 0.5517], ["Zr", 0.9976, 0.7296, 0.7302], ["O", 0.4856, 0.8254, 0.7099], ["Sc", 0.8485, 0.9806, 0.7542], ["Zr", 0.6697, 0.7561, 0.7084], ["Sc", 0.1718, 0.2053, 0.6363], ["O", 0.5324, 0.0143, 0.4983], ["Sc", 0.0328, 0.6097, 0.8353], ["O", 0.872, 0.3676, 0.4534], ["O", 0.6925, 0.2238, 0.8019], ["Zr", 0.8149, 0.4983, 0.7411], ["Sc", 0.2673, 0.9116, 0.6292], ["O", 0.7436, 0.4755, 0.8027], ["Sc", 0.9782, 0.0653, 0.8412], ["O", 0.9268, 0.4528, 0.6819], ["O", 0.0574, 0.9165, 0.618], ["O", 0.0044, 0.9741, 0.8956], ["O", 0.0045, 0.0784, 0.7656], ["O", 0.5385, 0.7773, 0.5586], ["Sc", 0.7582, 0.5543, 0.8799], ["O", 0.4521, 0.4426, 0.8398], ["O", 0.182, 0.7315, 0.7566], ["Zr", 0.8442, 0.3263, 0.8267], ["O", 0.271, 0.2575, 0.8121], ["O", 0.331, 0.9028, 0.7802], ["Sc", 0.8324, 0.5433, 0.6221], ["O", 0.0165, 0.7851, 0.5412], ["O", 0.7999, 0.9631, 0.5595], ["O", 0.2411, 0.8844, 0.6968], ["O", 0.3339, 0.2334, 0.5922], ["O", 0.539, 0.5346, 0.4813], ["O", 0.2525, 0.9397, 0.5606], ["Zr", 0.1189, 0.6064, 0.5328], ["Sc", 0.2194, 0.2852, 0.5464], ["Zr", 0.855, 0.2614, 0.6798], ["O", 0.9159, 0.3375, 0.7609], ["O", 0.4618, 0.9691, 0.6042], ["O", 0.3559, 0.4067, 0.982], ["O", 0.1002, 0.17, 0.5778], ["Sc", 0.5041, 0.3181, 0.8817], ["O", 0.6823, 0.3681, 0.879], ["Sc", 0.9047, 0.8427, 0.9192], ["O", 0.87, 0.1226, 0.6373], ["Zr", 0.3306, 0.7192, 0.7109], ["O", 0.3654, 0.7459, 0.6392], ["O", 0.1204, 0.1294, 0.9818], ["Zr", 0.6027, 0.2167, 0.743], ["Zr", 0.1009, 0.2354, 0.7682], ["O", 0.1618, 0.0152, 0.8315], ["O", 0.8526, 0.7566, 0.6091], ["O", 0.7014, 0.119, 0.965], ["O", 0.1012, 0.6467, 0.6771], ["Sc", 0.0455, 0.7243, 0.6171], ["O", 0.8135, 0.9025, 0.9684], ["O", 0.7664, 0.4757, 0.9475], ["Zr", 0.8391, 0.7908, 0.5443], ["O", 0.9168, 0.8896, 0.6972], ["O", 0.1849, 0.3995, 0.7444], ["O", 0.7288, 0.7147, 0.495], ["Sc", 0.6772, 0.0945, 0.5342], ["O", 0.2822, 0.9837, 0.9433], ["Zr", 0.3175, 0.4297, 0.7929], ["Sc", 0.468, 0.9421, 0.9097], ["O", 0.8167, 0.1804, 0.8786], ["O", 0.4804, 0.1359, 0.8674], ["O", 0.5998, 0.1976, 0.5791], ["O", 0.5402, 0.2963, 0.9462], ["O", 0.3757, 0.3751, 0.4526], ["O", 0.2284, 0.6976, 0.4898], ["Sc", 0.3887, 0.0075, 0.7211], ["O", 0.7202, 0.8332, 0.7652]]}, "structure_after_r2scan": {"lattice_angstrom": [[10.88, 0.0, 0.0], [0.0, 10.88, 0.0], [0.0, 0.0, 30.697]], "sites_fractional": [["Si", 0.9768, 0.9735, 0.4451], ["Si", 0.2779, 0.2661, 0.4403], ["Si", 0.9658, 0.4695, 0.4419], ["Si", 0.272, 0.7624, 0.4461], ["Si", 0.4797, 0.9762, 0.4484], ["Si", 0.7686, 0.2554, 0.4449], ["Si", 0.4796, 0.4755, 0.4392], ["Si", 0.7667, 0.7643, 0.4471], ["Si", 0.1229, 0.3713, 0.4007], ["Si", 0.3803, 0.1186, 0.3996], ["Si", 0.1254, 0.8698, 0.4027], ["Si", 0.3742, 0.6239, 0.3987], ["Si", 0.6256, 0.3647, 0.4], ["Si", 0.8754, 0.1175, 0.3999], ["Si", 0.6226, 0.8708, 0.4034], ["Si", 0.867, 0.6201, 0.4003], ["Si", 0.9993, 0.2463, 0.3552], ["Si", 0.2475, 0.9966, 0.3559], ["Si", 0.9992, 0.7462, 0.3562], ["Si", 0.2451, 0.4999, 0.355], ["Si", 0.5017, 0.245, 0.3542], ["Si", 0.7458, 0.9975, 0.3558], ["Si", 0.5001, 0.7492, 0.3552], ["Si", 0.7447, 0.4964, 0.3548], ["Si", 0.125, 0.125, 0.3101], ["Si", 0.375, 0.375, 0.3101], ["Si", 0.125, 0.625, 0.3101], ["Si", 0.375, 0.875, 0.3101], ["Si", 0.625, 0.125, 0.3101], ["Si", 0.875, 0.375, 0.3101], ["Si", 0.625, 0.625, 0.3101], ["Si", 0.875, 0.875, 0.3101], ["Si", 0.0, 0.0, 0.2658], ["Si", 0.25, 0.25, 0.2658], ["Si", 0.0, 0.5, 0.2658], ["Si", 0.25, 0.75, 0.2658], ["Si", 0.5, 0.0, 0.2658], ["Si", 0.75, 0.25, 0.2658], ["Si", 0.5, 0.5, 0.2658], ["Si", 0.75, 0.75, 0.2658], ["Si", 0.125, 0.375, 0.2215], ["Si", 0.375, 0.125, 0.2215], ["Si", 0.125, 0.875, 0.2215], ["Si", 0.375, 0.625, 0.2215], ["Si", 0.625, 0.375, 0.2215], ["Si", 0.875, 0.125, 0.2215], ["Si", 0.625, 0.875, 0.2215], ["Si", 0.875, 0.625, 0.2215], ["Si", 0.0, 0.25, 0.1772], ["Si", 0.25, 0.0, 0.1772], ["Si", 0.0, 0.75, 0.1772], ["Si", 0.25, 0.5, 0.1772], ["Si", 0.5, 0.25, 0.1772], ["Si", 0.75, 0.0, 0.1772], ["Si", 0.5, 0.75, 0.1772], ["Si", 0.75, 0.5, 0.1772], ["Si", 0.125, 0.125, 0.1329], ["Si", 0.375, 0.375, 0.1329], ["Si", 0.125, 0.625, 0.1329], ["Si", 0.375, 0.875, 0.1329], ["Si", 0.625, 0.125, 0.1329], ["Si", 0.875, 0.375, 0.1329], ["Si", 0.625, 0.625, 0.1329], ["Si", 0.875, 0.875, 0.1329], ["Si", 0.0056, 0.9916, 0.088], ["Si", 0.2487, 0.2495, 0.0875], ["Si", 0.9957, 0.5017, 0.0872], ["Si", 0.2527, 0.754, 0.0887], ["Si", 0.4921, 0.0088, 0.0867], ["Si", 0.7493, 0.2502, 0.0873], ["Si", 0.5025, 0.5011, 0.0903], ["Si", 0.7546, 0.7539, 0.0857], ["Si", 0.1171, 0.3704, 0.0446], ["Si", 0.3738, 0.1395, 0.0365], ["Si", 0.1385, 0.8763, 0.0395], ["Si", 0.3839, 0.6311, 0.0476], ["Si", 0.6252, 0.3846, 0.0427], ["Si", 0.8781, 0.1175, 0.0468], ["Si", 0.6216, 0.8865, 0.045], ["Si", 0.8883, 0.6327, 0.0373], ["Si", 0.0076, 0.2257, 0.0004], ["Si", 0.2269, 0.0329, 0.9922], ["Si", 0.0649, 0.7147, 0.9937], ["Si", 0.254, 0.5013, 0.0099], ["Si", 0.4661, 0.3107, 0.9957], ["Si", 0.7456, 0.011, 1.0], ["Si", 0.5227, 0.7395, 0.0018], ["Si", 0.7286, 0.5331, 0.9984], ["O", 0.0058, 0.5343, 0.4873], ["O", 0.6692, 0.378, 0.7084], ["Zr", 0.313, 0.4652, 0.5997], ["Sc", 0.5708, 0.6267, 0.5341], ["O", 0.5377, 0.6554, 0.6607], ["O", 0.7232, 0.1919, 0.4909], ["O", 0.2114, 0.625, 0.591], ["O", 0.3634, 0.6341, 0.776], ["Zr", 0.7456, 0.2787, 0.9373], ["O", 0.5991, 0.6029, 0.7395], ["O", 0.4519, 0.3918, 0.752], ["O", 0.9518, 0.8628, 0.7765], ["Sc", 0.6918, 0.8237, 0.8341], ["O", 0.044, 0.7738, 0.945], ["Zr", 0.8363, 0.9475, 0.6387], ["O", 0.0216, 0.0262, 0.4913], ["O", 0.7367, 0.1434, 0.7212], ["O", 0.1628, 0.6003, 0.9838], ["O", 0.4743, 0.3722, 0.642], ["O", 0.783, 1.0, 0.8243], ["O", 0.3177, 0.8404, 0.8719], ["O", 0.4591, 0.1073, 0.7752], ["O", 0.3718, 0.8726, 0.4659], ["O", 0.1609, 0.378, 0.635], ["O", 0.6562, 0.8839, 0.6522], ["Zr", 0.3083, 0.1129, 0.8178], ["O", 0.9802, 0.2601, 0.8295], ["Sc", 0.3893, 0.9155, 0.5387], ["O", 0.8823, 0.492, 0.8597], ["O", 0.4815, 0.1426, 0.6908], ["O", 0.7642, 0.3807, 0.6284], ["Sc", 0.6389, 0.1003, 0.849], ["O", 0.2594, 0.1217, 0.6516], ["O", 0.4674, 0.7966, 0.9577], ["O", 0.7163, 0.594, 0.5749], ["O", 0.3004, 0.5487, 0.6838], ["O", 0.8724, 0.8679, 0.4585], ["O", 0.6271, 0.6391, 0.9857], ["Sc", 0.4901, 0.8079, 0.6261], ["Sc", 0.2532, 0.7486, 0.8179], ["O", 0.9734, 0.5798, 0.586], ["Sc", 0.1215, 0.9533, 0.7653], ["O", 0.165, 0.5669, 0.8266], ["O", 0.0286, 0.2633, 0.6973], ["Sc", 0.1481, 0.9085, 0.8931], ["O", 0.7966, 0.6652, 0.699], ["O", 0.8248, 0.7326, 0.8723], ["O", 0.5847, 0.9332, 0.8713], ["Zr", 0.4349, 0.1715, 0.6269], ["O", 0.0902, 0.7847, 0.849], ["Sc", 0.4878, 0.4943, 0.6956], ["O", 0.92, 0.6105, 0.7729], ["O", 0.6027, 0.6645, 0.8479], ["Sc", 0.6092, 0.3862, 0.5956], ["O", 0.2108, 0.1243, 0.7546], ["Sc", 0.535, 0.56, 0.8009], ["O", 0.4752, 0.5009, 0.5697], ["O", 0.9168, 0.2747, 0.9615], ["Zr", 0.1063, 0.4689, 0.6876], ["Sc", 0.0486, 0.9813, 0.5519], ["O", 0.2355, 0.1956, 0.4841], ["O", 0.2065, 0.4391, 0.5423], ["Zr", 0.9608, 0.7427, 0.7291], ["O", 0.4481, 0.8452, 0.7115], ["Sc", 0.8184, 0.993, 0.7574], ["Zr", 0.633, 0.7711, 0.7084], ["Sc", 0.0977, 0.2017, 0.639], ["O", 0.5224, 0.0141, 0.5], ["Sc", 0.991, 0.6336, 0.835], ["O", 0.8688, 0.3624, 0.4574], ["O", 0.6615, 0.2299, 0.8025], ["Zr", 0.7794, 0.5109, 0.7409], ["Sc", 0.2329, 0.9493, 0.6304], ["O", 0.7048, 0.4813, 0.8005], ["Sc", 0.9505, 0.0817, 0.8462], ["O", 0.9147, 0.4679, 0.6847], ["O", 0.0436, 0.9237, 0.6212], ["O", 0.9745, 0.9831, 0.8993], ["O", 0.9762, 0.0876, 0.772], ["O", 0.4896, 0.7776, 0.5607], ["Sc", 0.7303, 0.5645, 0.8843], ["O", 0.4206, 0.4565, 0.8413], ["O", 0.1488, 0.7508, 0.755], ["Zr", 0.8081, 0.3389, 0.8272], ["O", 0.2297, 0.2838, 0.8136], ["O", 0.297, 0.9271, 0.7874], ["Sc", 0.8343, 0.559, 0.6288], ["O", 0.0131, 0.7806, 0.5451], ["O", 0.7947, 0.9428, 0.5652], ["O", 0.2091, 0.9198, 0.7017], ["O", 0.329, 0.2699, 0.5841], ["O", 0.5418, 0.5412, 0.4805], ["O", 0.2232, 0.9383, 0.5605], ["Zr", 0.1168, 0.6006, 0.532], ["Sc", 0.1939, 0.2574, 0.5405], ["Zr", 0.8328, 0.274, 0.6851], ["O", 0.8752, 0.3451, 0.7596], ["O", 0.4285, 0.99, 0.6032], ["O", 0.3522, 0.409, 0.9825], ["O", 0.0762, 0.1581, 0.5757], ["Sc", 0.4801, 0.3367, 0.8845], ["O", 0.6579, 0.3819, 0.8798], ["Sc", 0.8886, 0.8427, 0.9216], ["O", 0.8815, 0.1322, 0.6434], ["Zr", 0.287, 0.7379, 0.7082], ["O", 0.3059, 0.7869, 0.6419], ["O", 0.1141, 0.1307, 0.9815], ["Zr", 0.5713, 0.2343, 0.7436], ["Zr", 0.0655, 0.2527, 0.7691], ["O", 0.1458, 0.0424, 0.8425], ["O", 0.8667, 0.7594, 0.6203], ["O", 0.695, 0.1227, 0.9684], ["O", 0.0776, 0.664, 0.6788], ["Sc", 0.0668, 0.7279, 0.616], ["O", 0.7982, 0.8997, 0.9705], ["O", 0.7578, 0.4775, 0.9492], ["Zr", 0.8337, 0.7534, 0.5542], ["O", 0.8743, 0.9008, 0.6998], ["O", 0.1482, 0.4224, 0.7478], ["O", 0.7232, 0.7264, 0.4978], ["Sc", 0.6658, 0.0882, 0.5367], ["O", 0.2726, 0.9842, 0.9438], ["Zr", 0.281, 0.4581, 0.7956], ["Sc", 0.4346, 0.91, 0.9117], ["O", 0.7873, 0.1904, 0.8792], ["O", 0.449, 0.1644, 0.8637], ["O", 0.5915, 0.2, 0.583], ["O", 0.533, 0.2961, 0.9475], ["O", 0.3757, 0.3744, 0.4549], ["O", 0.2271, 0.6986, 0.4914], ["Sc", 0.364, 0.0204, 0.7256], ["O", 0.6847, 0.8465, 0.7659]]}, "definitions": "The barrier for holes is the channel's valence edge less the insulator's, and that for electrons is the insulator's conduction edge less the channel's. By our own rule, the glass's valence edge passes over one filled level for every 20 anions, which in oxides usually puts it 0.2 to 0.7 eV under the highest, and with nitrogen can put it further. Its conduction edge passes over up to as many empty levels that are spread over fewer than ten atoms.", "run_times": ["r²SCAN and HSE06 on the channel's crystal in our DFT code (8 atoms): 26 s on 16 vCPUs (Intel Xeon).", "melt, quench and vibrations of the glass with PET-MAD, 6 runs (108 atoms): 1,836 to 2,384 s each on 4 vCPUs (AMD EPYC).", "r²SCAN relaxation of the glass in our DFT code, 6 runs (108 atoms): 117 to 609 s each on 16 vCPUs (AMD EPYC, Intel Xeon).", "levels of the glass in our DFT code, once with HSE06 and twice with dielectric-dependent PBE0, 6 runs (108 atoms): 247 to 283 s each on 16 vCPUs (AMD EPYC).", "melt and quench of the insulator on the channel with PET-MAD, 10 runs (220 atoms): 997 to 1,579 s each on 16 vCPUs (AMD EPYC).", "r²SCAN relaxation of the stack in our DFT code, 10 runs (220 atoms): 108 to 362 s each on 16 vCPUs (AMD EPYC, Intel Xeon)."]}